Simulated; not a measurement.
{"material": "amorphous Ge₂₂Se₆₆S₇Te₅", "nominal_atomic_percent": {"Ge": 22.0, "S": 7.0, "Se": 66.0, "Te": 5.0}, "how_its_cells_were_made": "A learned potential (a NEP) cooled 6 melts of about 100 atoms (starting temperature 1200 K) at 0.7 K/ps, under 0.3 GPa, and another, PET-MAD, annealed them. VASP, in r²SCAN+rVV10 without spin, then relaxed each glass's atoms and volume at 0 K. The melts were cooled under a load, which was chosen to bring six trial glasses near their measured densities. So fast a quench leaves more disorder than a real glass has, and the composition may really crystallise or unmix.", "cell": "Number 1 of 6. One cell's values scatter about the glass's.", "atoms_in_the_cell": {"Ge": 22, "S": 7, "Se": 66, "Te": 5}, "structure": {"method": "A learned potential's quench, last relaxed in r²SCAN+rVV10 by our DFT code.", "cubic_cell_side_angstrom": 14.594, "positions_angstrom": {"Ge": [[10.56, 6.53, 0.48], [0.79, 3.11, 7.8], [4.71, 1.84, 0.04], [7.72, 1.87, 12.99], [12.5, 6.36, 11.72], [13.56, 0.79, 3.72], [7.16, 7.11, 0.97], [1.46, 8.7, 1.97], [4.51, 1.1, 11.33], [1.78, 9.01, 5.52], [14.42, 13.54, 1.44], [8.15, 11.81, 5.72], [14.38, 0.38, 7.15], [9.14, 9.96, 8.8], [0.97, 6.11, 7.45], [8.5, 7.06, 8.77], [9.74, 4.07, 10.5], [7.8, 1.47, 6.41], [12.01, 3.92, 2.71], [4.08, 6.91, 0.67], [5.76, 4.41, 5.57], [9.37, 3.72, 4.32]], "S": [[14.28, 7.75, 8.3], [9.52, 2.89, 6.36], [10.41, 8.15, 9.23], [13.39, 8.42, 11.53], [8.68, 5.46, 1.03], [2.47, 6.92, 5.99], [7.91, 5.32, 10.05]], "Se": [[1.25, 6.56, 12.96], [14.12, 1.64, 9.18], [6.66, 12.7, 1.4], [5.94, 6.59, 6.51], [9.59, 3.38, 12.81], [11.78, 5.09, 9.83], [8.3, 6.64, 6.42], [12.44, 5.14, 0.73], [3.64, 4.04, 4.56], [0.93, 14.04, 3.51], [2.74, 9.92, 3.58], [5.93, 11.83, 11.11], [6.77, 10.36, 4.43], [10.23, 13.97, 14.05], [0.92, 8.01, 11.12], [5.72, 10.87, 0.08], [2.69, 10.13, 7.41], [4.06, 14.34, 9.44], [11.09, 5.36, 4.37], [14.17, 2.96, 2.93], [14.53, 12.64, 7.08], [8.2, 14.45, 8.12], [14.32, 4.89, 12.24], [2.86, 8.86, 0.06], [14.05, 4.57, 6.5], [13.94, 9.68, 1.43], [9.88, 10.46, 6.59], [0.75, 0.37, 14.31], [8.33, 9.2, 0.95], [7.54, 0.45, 4.26], [10.33, 11.96, 0.49], [14.07, 9.33, 5.05], [2.39, 5.21, 0.94], [5.84, 2.6, 7.11], [7.03, 8.9, 9.12], [10.45, 8.5, 1.8], [2.6, 2.48, 11.77], [6.72, 12.79, 7.32], [3.98, 10.62, 10.59], [13.96, 14.43, 12.53], [12.49, 0.96, 5.83], [3.28, 1.23, 1.84], [12.99, 7.82, 6.52], [7.98, 14.06, 13.13], [6.5, 2.36, 11.02], [12.33, 1.64, 12.53], [2.22, 4.66, 8.88], [1.74, 1.45, 6.36], [10.3, 2.17, 9.11], [6.89, 2.53, 0.56], [5.52, 12.02, 3.3], [9.29, 11.81, 10.28], [11.09, 10.31, 13.38], [0.18, 11.51, 0.25], [9.3, 13.49, 4.49], [7.01, 10.54, 12.78], [10.41, 6.94, 12.74], [12.24, 14.16, 2.16], [4.7, 14.44, 13.32], [7.2, 4.38, 3.68], [3.91, 3.69, 13.29], [1.32, 6.44, 2.7], [5.79, 6.69, 13.65], [1.91, 13.88, 10.25], [5.42, 7.15, 2.61], [10.27, 2.3, 2.63]], "Te": [[2.47, 12.5, 6.65], [10.84, 0.41, 10.86], [2.26, 11.89, 11.88], [11.61, 11.58, 11.35], [4.42, 1.63, 4.03]]}}, "density": {"method": "The volume that VASP's r²SCAN+rVV10 gave after the learned potential's quench.", "known_error": "It was about 4% under the measured density in 32 chalcogenide glasses and films.", "g_per_cm3": 4.1}, "thermal_conductivity": {"method": "Calculated by the harmonic theory of Allen and Feldman, in r²SCAN+rVV10 without spin, by our plane-wave PAW DFT code. That relaxed the cell's atoms again at its volume, to 0.003 eV/Å, and found its force constants by perturbation theory, at 300 eV and Γ. They were interpolated to 4×4×4 wavevectors, with the long-ranged forces of the Born charges. A mode's diffusivity sums its couplings to the others by the heat flux, and we gave that sum's delta function a Gaussian's standard deviation of 0.39 meV, which is four spacings of the lower half of the modes. The modes have Bose–Einstein statistics, and the structure is frozen at every temperature. Anharmonicity, the long free paths of sound waves, any electrons' heat and a film's interfaces are left out.", "known_error": "It usually reads low, and it failed its check on changes. For about 35 chalcogenide glasses and films at room temperature, it gave a median of about 0.75 of the measured value, and 0.6 to 1.15 for eight in ten. Most bulk selenides read about 0.7, as did Ge₂Sb₂Te₅, the best-measured film, while one laboratory's films and two Te-rich glasses mostly read high. It followed the changes among bulk Ge–Ga–Se glasses, but among like tellurides it did worse than assuming none. Other temperatures are unchecked, and many such glasses soften or crystallise below 600 K.", "at_300_k_w_per_m_k": 0.125, "along_x_y_and_z_at_300_k_w_per_m_k": [0.104, 0.144, 0.128], "by_temperature_w_per_m_k": {"100 K": 0.114, "150 K": 0.12, "200 K": 0.123, "250 K": 0.125, "300 K": 0.125, "400 K": 0.126, "500 K": 0.127, "600 K": 0.127}}, "dielectric_response": {"method": "Perturbation theory in r²SCAN+rVV10 by our DFT code, on one shifted k-point, with the ions' part from the harmonic modes at Γ. One soft mode can dominate that part in a cell.", "known_error": "These weren't checked against measurements, and defect levels in a quenched cell's gap can inflate them. In 99 chalcogenide cells the electronic constant was a median 6% above that of a method in VASP, and the static one 9%.", "electronic_dielectric_constant": 6.34, "static_dielectric_constant": 8.4, "mean_born_charges_e": {"Ge": 2.41, "S": -1.27, "Se": -0.7, "Te": 0.5}}, "run_times": ["r²SCAN+rVV10 relaxation, perturbation theory with a field and Allen–Feldman sums in our DFT code (100 atoms): 1,055 s on 16 vCPUs (AMD EPYC)."]}